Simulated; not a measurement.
{"formula": "CaIn2P2", "space_group": "P6_3/mmc", "property": "relaxed structure and formation energy", "method": {"name": "r²SCAN", "program": "dft", "known_error": "On compounds other than oxides and halides in our tests, it missed measured formation enthalpies by 0.06 eV per atom and volumes by 1.6% on average. Its competing phases and elements may have used any of our builds. Put on one zero, their energies agreed within 0.13 meV per atom in nine of ten, but about one magnetic run in fifty ended in another state."}, "notes": ["A learned potential took the relaxation's first steps, and DFT finished it. No distortion of lower symmetry was looked for, except any that an order of spins or orbitals brings, so the crystal may be unstable against one.", "The hull is built from a list of measured and predicted phases of these elements, in the same method. Most of those were relaxed by a learned potential and then loosely by DFT, which in a few left the potential's cell as it was."], "values": {"formation_energy_eV_per_atom": -0.779, "energy_above_hull_meV_per_atom": 0, "cohesive_energy_eV_per_atom": 3.51, "band_gap_eV": 0.84, "gap_is_direct": false, "least_direct_gap_eV": 1.04, "density_g_per_cm3": 4.44, "volume_Å3_per_atom": 24.81, "magnetic_order": "none", "dimensions_of_bonding": 3, "is_polar": false, "nearest_neighbours_Å": {"In–P": 2.62, "Ca–P": 2.95}, "neighbours": {"Ca": "6 P at 2.95 Å [CaP₆ octahedron, angles 87 to 93°]", "In": "3 P at 2.62 Å and 1 In at 2.79 Å [InP₃, with angles of 101°]", "P": "3 In at 2.62 Å and 3 Ca at 2.95 Å"}, "shortest_distances_of_other_pairs_Å": {"Ca–In": 3.78}, "lowest_mixture_of_other_formulas": [{"formula": "Ca3In2P4", "space_group": "Pnnm", "share_of_atoms": 0.6, "formation_energy_eV_per_atom": -1.016, "structure_is_by_analogy": true}, {"formula": "InP", "space_group": "F-43m", "share_of_atoms": 0.267, "formation_energy_eV_per_atom": -0.378, "structure_is_from": "the Materials Project"}, {"formula": "In", "share_of_atoms": 0.133}], "energy_above_that_mixture_meV_per_atom": -69}, "measured": ["Measured at 90 K: a = 4.022 Å and c = 17.408 Å (Rauscher et al., Acta Crystallographica C, 2009; COD 2017323). The relaxed volume is 1.7% larger. In the measured cell, the relaxed fractional coordinates put every atom within 0.01 Å of its measured place.", "Measured: volume 24.39 Å³/atom (90 K, diffraction)."], "structure": {"cell": {"a": 4.048, "c": 17.479}, "sites": [["Ca", "2a", 0, 0, 0], ["In", "4f", "1/3", "2/3", 0.1701], ["P", "4f", "1/3", "2/3", 0.6027]], "relaxed_in": "r²SCAN", "before_relaxation": {"source": "a measured one from the Crystallography Open Database", "space_group": "P6_3/mmc", "cell": {"a": 4.022, "c": 17.408}, "sites": [["Ca", "2a", 0, 0, 0], ["In", "4f", "1/3", "2/3", 0.1707], ["P", "4f", "1/3", "2/3", 0.6032]]}}, "notes_on_the_results": {"notes": ["Through its 6 P, Ca shares edges with 6 Ca and 6 In, and corners with 6 In. Through its 3 P, In shares edges with 3 Ca, and corners with 3 Ca and 6 In (In–P–In 101°).", "The formation energy is relative to fcc Ca, tetragonal In and black P (measured enthalpies usually start from red P or else from white P, which lies higher).", "Learned potentials relaxed some other structures of this formula and put them higher, and DFT didn't calculate them. The nearest is in space group P2_1/m, and is estimated to lie about 100 meV per atom higher.", "The relaxed crystal is itself among the listed phases, one from the Materials Project, and the Materials Project or the COD lists a sample in its space group.", "No moments survive from a start with parallel spins.", "The band gap is indirect, from Γ to M. The least direct gap lies at Γ.", "At its size, the gap in r²SCAN is typically 20 to 40% too narrow, by our tests, and can be under half the real one."]}, "run_times": {"relaxation_and_ground_state": ["r²SCAN single point, 2 runs (10 atoms): 7 s (243 k-points) and 10 s (72 k-points, spin-polarised) on 4 vCPUs (AMD EPYC).", "r²SCAN relaxation (10 atoms, 98 k-points, 6 steps): 14 s on 4 vCPUs (AMD EPYC).", "r²SCAN single point with band energies, 2 runs (10 atoms, 128 k-points): 10 s (bands at 18 k-points) and 16 s (bands at 67 k-points) on 4 vCPUs (AMD EPYC).", "Together these used 3.8 vCPU-minutes."]}}